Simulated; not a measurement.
{"title": "A matched pair for the selective deposition of Ru: Ru(tmm)(CO)₃, with benzaldehyde as the inhibitor, on Ru(0001) and on SiOCH", "precursor": "Ru(tmm)(CO)₃ [tricarbonyl(trimethylenemethane)ruthenium]", "inhibitor": "benzaldehyde", "co-reactant": "H₂ [hydrogen]", "series": ["Selective deposition: Ru(tmm)(CO)₃ [tricarbonyl(trimethylenemethane)ruthenium], after each inhibitor, on two surfaces. The first is bare Ru(0001), and the second is methylated amorphous SiO₂ (a model of SiOCH), with 2.8 Si–CH₃ and 1.4 OH per nm²"], "method": "Plane-wave PAW DFT, on periodic slabs. Learned potentials quenched any glass and proposed the poses and paths, and r²SCAN+rVV10 refined the lowest, so it gives the structures, bond lengths and charges. The other functionals' energies are single points on those structures, with hybrids only where the slab has a gap. A lower pose or path may exist, and only a few sorts of first reaction were searched. On a layer those were up to three sorts at what is left of the surface, and one attack on the inhibitor.", "known_errors": "Such calculations failed our test of whether they predict a measured selectivity. A kinetic rule, which we fixed beforehand, turned their energies into a call of growth on one surface, on the other, or with no selectivity. It was right for 22 of 50 published cases (44%), where always saying “no selectivity” is right for 25. Of the 25 selective cases it got 6 and had 3 backwards, and it called 9 of the other 25 selective. Where all the functionals agreed it was right for 19 of 38. On 24 further cases it got 11, as does that same guess. This tests the slabs, the energies and that rule together, and says nothing of any one energy's accuracy. The simpler comparisons of rates that are given here weren't tested themselves, and neither they nor the methods' agreement should be read as a forecast of whether or where a film grows. Each surface is one small, ideal patch, which is taken to stay as it is. A rate is that of the most reactive site that was found, however scarce, so a face with few such sites can seem as reactive as one with many. Steps, grain boundaries, dirt, later reactions, the precursor's decomposition in the gas and the growth of nuclei are left out, so a ratio of first steps' rates isn't a film's selectivity. This method's transition states missed our check against measurements: r²SCAN+rVV10 put 18 of 19, mostly of small molecules on silicon and metals, lower against the gas than experiments do, and was off by 0.38 eV on average (76% of their mean size, or 3.7 decades in a rate at 250 °C), and rev-vdW-DF2 by 0.30 eV (59%). A second check judged r²SCAN+rVV10's mean errors by pass marks that we fixed beforehand. Its measurements are mostly of small molecules, and its desorptions mostly of weakly bound ones, near 200 K. The 55 free-energy barriers to desorption from metals were 22% off, mostly too high, which passes, but is no better than guessing one value for all (rev-vdW-DF2 was 30% off, mostly too low, and misses). Without Au and Ag r²SCAN+rVV10's error is 32%, which would miss. The 31 on bare oxides and graphite were 18% off, which passes (rev-vdW-DF2 was 29% off, and misses). The 20 prefactors of desorption were 1.5 decades off, mostly too high, which only just passes, but is no better than guessing one value for all. The 16 free-energy barriers to a first reaction on metals were 26% off, mostly too low, which misses (rev-vdW-DF2 was 26% off, mostly too low, and misses). The 14 free-energy barriers to a layer's decomposition on metals were 51% off, mostly too high, which misses, and is no better than guessing one value for all (rev-vdW-DF2 was 50% off, and misses). The worst was four times too high, in a perfect layer that left its fragments no free site, and 3 more layers gave no value. The 10 chances that a precursor reacts at a collision were 4.2 decades off, too high in 8, which misses, and is no better than guessing one value for all (rev-vdW-DF2 was 4.0 decades off, too high in 8, and misses). About half of those references are our estimates from the dose that saturates a face, whereas the calculation is for its best site. The 12 chances that H₂ or CH₄ reacts at a collision with a metal were 1.6 decades off, too high in 12, which passes (rev-vdW-DF2 was 1.0 decades off, too high in 10, and passes). The 43 full layers' densities were 27% off, which misses. On metals the outcome was right for 42 of 43 molecules that react on heating, and 18 of 27 that leave whole, which misses. Another 5 of its slowest cases hadn't ended. No rate was checked for a precursor of Mo, Ru or Hf, on a native oxide, or for any precursor on a layer. The SiOCH slab may not be in its lowest form. ", "definitions": "Energies are electronic ones, in eV, with no zero-point term. A binding energy, a top and a reaction energy count from the surface and the molecule apart, and are negative where they lie lower. A reaction's top is its highest saddle, or what stands in for one, and its products may lie higher still. Its barrier is that top above the whole molecule's bound state, as it's given. No barrier was searched between that state and the gas or a path's start, so the desorption barrier is taken as the binding's size. A reaction's values are those of the site where its path was followed, and its product may lie lower at another. A table of the fastest reaction's rates takes each method's own fastest at each temperature. But on a layer each reaction's way in from the gas was followed too, and gives the top where it's the harder step. A layer's loss counts from the intact layer, with any co-reactant apart. It's that of one of the better-held molecules, so a weaker one may go sooner, and the last ones later. A method that has no value for it is given r²SCAN+rVV10's in the fates. Those and the uptakes are a freshly dosed layer's, before any co-reactant. A star marks what is bound to the surface, and ·H a molecule or ligand that has taken up a hydrogen.", "rates": {"about": "Rates are by transition-state theory, from each named method's energies on r²SCAN+rVV10's structures, with a value for each temperature. The spread is the range of the methods' logarithms. rev-vdW-DF2 and optB88-vdW are close kin, so their agreement shows little. Gases are ideal, with their translation, rigid rotation, symmetry number and spin. Calculated vibrations are r²SCAN+rVV10's harmonic ones, of the whole molecule and of the surface's light atoms that it engages. A small imaginary one counts as real, and any under 50 cm⁻¹ is raised to that. Estimated vibrations come from a rule of ours, which turns a gas's rigid motions into soft vibrations and is fitted to calculated ones, so their prefactors are only typical ones. On 919 calculated states, most of them outside that fit, it misses the free energy's thermal part by 12% on average (about 13-fold in a rate at 280 °C), and by far more with bulky ligands, so it's shifted to match a like calculated state where there is one. For a bulky precursor that is bonded or reacting on an insulator's layer, that shift instead comes from fits of ours to how tightly its structure is held, made on about 4,000 calculated states. With each face left out in turn, they miss those states' thermal part by 5% on average (about threefold in a rate at 250 °C). They're less sure in the most crowded states, and at a top that is no saddle. On a conductor's layer the same fits are used, and are less sure, since they were made on insulators. They're corrected there by half of their mean miss on the clean face, for that precursor or else for others. Every site is taken to cover 0.2 nm², to match the calculated one, to ignore its neighbours and to trap each molecule that strikes it while it's empty. Desorption follows from that by detailed balance. “At once” marks a constant over kT/h, about 10¹³ s⁻¹, where this theory fails and no spread is given. A reaction's rate is how fast an unreacted site is converted for good, if that were its only reaction. A product can fall back until its by-product leaves, or until a further step uses it up, which is assumed to take a second. Only the time that a site spends unreacted is counted, unless a reaction's note says otherwise, so a rate can exceed that step's. A layer's group that leaves as a molecule counts as lost only once it's in the gas. An H atom that splits off an arriving molecule on a metal is assumed not to return. The rate includes the wait for a molecule, so it can't exceed the collisions, and methods that all reach that limit may still differ on the barrier. Tunnelling, other conformers and a weakly bound molecule's free gliding are left out, so the spread isn't the whole error. These are single steps on an ideal face, and not rates of growth.", "celsius": [150, 250, 350], "pressures_Pa": {"precursor": 10, "inhibitor": 100, "co-reactant": 100}}, "surfaces": {"Ru(0001)": {"is": "bare Ru(0001)", "work_function_eV": {"r²SCAN+rVV10": 5.15}}, "SiOCH": {"is": "methylated amorphous SiO₂ (a model of SiOCH), with 2.8 Si–CH₃ and 1.4 OH per nm²", "note": "This is one patch of 1.5 nm² of one glass, whose sites differ from each other and from other patches'. It has strained small rings, and hollows about 5 Å deep. Its methyls are all on top, where a real low-k film also has them inside, and often pores.", "slab's_band_edges_from_the_vacuum_eV": {"r²SCAN+rVV10": {"highest_filled": -7.73, "lowest_empty": -1.43}, "HSE06-D3(BJ)": {"highest_filled": -8.57, "lowest_empty": -1.24}}}}, "precursor_on_the_clean_surfaces": {"Ru(0001)": {"cell": "1.01 nm², 64 atoms before the gas, 3×3 k-points and 540 eV", "doubts": ["Some of these results are doubtful; see the notes after them."], "whole_molecule": {"held_by": "10 bonds between its C and the face's Ru, 3 bonds between its Ru and the face's Ru and 1 bond between its O and the face's Ru", "shortest_distances_Å": {"its C to the face's Ru": 2.0, "its Ru to the face's Ru": 2.66, "its O to the face's Ru": 2.19}, "its_most_stretched_bond": "Ru–C, by 61%", "bader_charge_of_the_bound_molecule_e": -1.39, "binding_energy_eV": {"r²SCAN+rVV10": -4.17, "rev-vdW-DF2": -3.54, "optB88-vdW": -3.2, "spread": "0.97 eV (23%)"}, "vibrations": "calculated", "desorption": {"log10_prefactor_per_second_at_250_C": 18.9, "log10_rate_constant_per_second": {"r²SCAN+rVV10": [-32.3, -22.5, -15.8], "rev-vdW-DF2": [-24.7, -16.3, -10.7], "optB88-vdW": [-20.7, -13.1, -8.0], "spread": [11.6, 9.4, 7.8]}}}, "fastest_reaction_by_r²SCAN+rVV10_at_250_C": {"equation": "Ru(tmm)(CO)₃ → C₇H₅O₃Ru* + H*, by C–H scission", "doubts": ["Its top is the highest structure on the lowest way through all that DFT's search calculated, and may be no true saddle.", "Some of these results are doubtful; see the notes after them."], "sort": "scission of one of its C–H bonds", "lengths_at_its_top_Å": {"C–H, parting": 1.57}, "bader_charge_of_the_gas's_atoms_at_its_end_e": -1.74, "barrier_eV": {"r²SCAN+rVV10": 0.26, "rev-vdW-DF2": 0.26, "optB88-vdW": 0.31, "spread": "0.05 eV (19%)"}, "top_eV": {"r²SCAN+rVV10": -3.91, "rev-vdW-DF2": -3.27, "optB88-vdW": -2.89, "spread": "1.02 eV (26%)"}, "reaction_energy_eV": {"r²SCAN+rVV10": -4.55, "rev-vdW-DF2": -3.88, "optB88-vdW": -3.49, "spread": "1.06 eV (23%)"}, "vibrations": "calculated", "log10_prefactor_per_second_at_250_C": 13.1, "notes_on_the_results": {"doubts": ["An approximate top stands in for its transition state, so its rate is rough."]}}, "log10_rate_of_the_fastest_reaction_per_site_per_second": {"r²SCAN+rVV10": [4.2, 4.2, 4.1], "rev-vdW-DF2": [4.2, 4.2, 4.1], "optB88-vdW": [4.2, 4.2, 4.1], "spread": [0.0, 0.0, 0.0]}, "other_reactions": [{"equation": "Ru(tmm)(CO)₃ → Ru(tmm)(CO)₂* + CO*", "doubts": ["Some of these results are doubtful; see the notes after them."], "r²SCAN+rVV10": {"reaction_energy_eV": -4.26}, "notes_on_the_results": {"doubts": ["At 250 °C its product mostly falls back.", "Its top has no imaginary vibration among the atoms that were moved, so it's very flat, or needs more of the face to move.", "Its reaction energy is that of a lower form of the product, to which no way was calculated."]}}], "notes_on_the_results": {"doubts": ["The bound molecule has a bond far longer than in the gas (Ru–C, by 61%), so it's only loosely called whole. Its binding, and the barriers that count from it, are those of a molecule that has already opened or partly come apart."]}}, "SiOCH": {"cell": "1.45 nm², 109 atoms before the gas, 1×1 k-points and 540 eV", "whole_molecule": {"held_by": "1 hydrogen bond between its O and the face's H", "shortest_distances_Å": {"its O to the face's H": 2.1}, "bader_charge_of_the_bound_molecule_e": 0.0, "binding_energy_eV": {"r²SCAN+rVV10": -0.62, "rev-vdW-DF2": -0.55, "optB88-vdW": -0.78, "HSE06-D3(BJ)": -0.7, "ωB97M-V": -0.64, "spread": "0.23 eV (37%)"}, "vibrations": "calculated", "desorption": {"log10_prefactor_per_second_at_250_C": 17.4, "log10_rate_constant_per_second": {"r²SCAN+rVV10": [11.4, 12.6, "at once"], "rev-vdW-DF2": [12.3, "at once", "at once"], "optB88-vdW": [9.5, 11.0, 12.0], "HSE06-D3(BJ)": [10.5, 11.8, 12.7], "ωB97M-V": [11.2, 12.4, "at once"], "spread": [2.8, null, null]}}}, "fastest_reaction_by_r²SCAN+rVV10_at_250_C": {"equation": "O–H* + Ru(tmm)(CO)₃ → O–Ru(CO)₃(tmm·H)*", "doubts": ["Some of these results are doubtful; see the notes after them."], "sort": "addition of the face's O–H to its tmm ligand and its Ru", "lengths_at_its_top_Å": {"O–H, parting": 0.99, "H–C, forming": 1.87, "Ru–O, forming": 2.7}, "bader_charge_of_the_gas's_atoms_at_its_end_e": 0.73, "barrier_eV": {"r²SCAN+rVV10": 1.07, "rev-vdW-DF2": 1.01, "optB88-vdW": 1.0, "HSE06-D3(BJ)": 1.14, "ωB97M-V": 1.27, "spread": "0.27 eV (25%)"}, "top_eV": {"r²SCAN+rVV10": 0.46, "rev-vdW-DF2": 0.47, "optB88-vdW": 0.22, "HSE06-D3(BJ)": 0.44, "ωB97M-V": 0.63, "spread": "0.41 eV (89%)"}, "reaction_energy_eV": {"r²SCAN+rVV10": -0.94, "rev-vdW-DF2": -0.77, "optB88-vdW": -1.09, "HSE06-D3(BJ)": -0.95, "ωB97M-V": -1.05, "spread": "0.32 eV (34%)"}, "vibrations": "calculated", "log10_prefactor_per_second_at_250_C": 13.0, "notes_on_the_results": {"doubts": ["By r²SCAN+rVV10 at 250 °C its product mostly falls back, so its rate rests on the assumed further step, and would be higher if that is quicker.", "Its saddle is very loose, or another motion's.", "Its reaction energy is that of a lower form of the product, to which no way was calculated."]}}, "log10_rate_of_the_fastest_reaction_per_site_per_second": {"r²SCAN+rVV10": [-6.7, -6.1, -7.2], "rev-vdW-DF2": [-6.9, -7.6, -8.6], "optB88-vdW": [-4.0, -4.6, -6.1], "HSE06-D3(BJ)": [-6.5, -6.0, -7.2], "ωB97M-V": [-8.8, -7.3, -6.6], "spread": [4.8, 3.0, 2.5]}, "other_reactions": [{"equation": "Ru(tmm)(CO)₃ → Ru(tmm)(CO)₂* + CO", "r²SCAN+rVV10": {"reaction_energy_with_the_by_product_in_the_gas_eV": 1.17}}]}}, "inhibitor_on_the_clean_surfaces": {"Ru(0001)": {"cell": "1.01 nm², 64 atoms before the gas, 3×3 k-points and 540 eV", "whole_molecule": {"held_by": "7 bonds between its C and the face's Ru and 1 bond between its O and the face's Ru", "shortest_distances_Å": {"its C to the face's Ru": 2.13, "its O to the face's Ru": 2.17}, "its_most_stretched_bond": "O–C, by 12%", "bader_charge_of_the_bound_molecule_e": -0.91, "binding_energy_eV": {"r²SCAN+rVV10": -3.85, "rev-vdW-DF2": -3.34, "optB88-vdW": -3.06, "spread": "0.79 eV (21%)"}, "vibrations": "calculated", "desorption": {"log10_prefactor_per_second_at_250_C": 19.7, "log10_rate_constant_per_second": {"r²SCAN+rVV10": [-26.2, -17.4, -11.5], "rev-vdW-DF2": [-20.2, -12.6, -7.4], "optB88-vdW": [-16.9, -9.9, -5.1], "spread": [9.3, 7.5, 6.4]}}}, "fastest_reaction_by_r²SCAN+rVV10_at_250_C": {"equation": "benzaldehyde → C₇H₅O* + H*, by C–H scission", "doubts": ["Some of these results are doubtful; see the notes after them."], "sort": "scission of one of its C–H bonds", "lengths_at_its_top_Å": {"C–H, parting": 1.54}, "bader_charge_of_the_gas's_atoms_at_its_end_e": -1.18, "barrier_eV": {"r²SCAN+rVV10": 0.44, "rev-vdW-DF2": 0.46, "optB88-vdW": 0.54, "spread": "0.10 eV (23%)"}, "top_eV": {"r²SCAN+rVV10": -3.41, "rev-vdW-DF2": -2.88, "optB88-vdW": -2.53, "spread": "0.88 eV (26%)"}, "reaction_energy_eV": {"r²SCAN+rVV10": -3.93, "rev-vdW-DF2": -3.39, "optB88-vdW": -3.03, "spread": "0.90 eV (23%)"}, "vibrations": "calculated", "log10_prefactor_per_second_at_250_C": 13.1, "notes_on_the_results": {"doubts": ["By r²SCAN+rVV10 at 250 °C its H could return within a second, so its rate holds only if that H is carried off."]}}, "log10_rate_of_the_fastest_reaction_per_site_per_second": {"r²SCAN+rVV10": [5.4, 5.3, 5.3], "rev-vdW-DF2": [5.4, 5.3, 5.3], "optB88-vdW": [5.4, 5.3, 5.3], "spread": [0.0, 0.0, 0.0]}}, "SiOCH": {"cell": "1.45 nm², 109 atoms before the gas, 1×1 k-points and 540 eV", "doubts": ["Some of these results are doubtful; see the notes after them."], "whole_molecule": {"held_by": "1 hydrogen bond between its O and the face's H", "shortest_distances_Å": {"its O to the face's H": 1.79}, "bader_charge_of_the_bound_molecule_e": 0.03, "binding_energy_eV": {"r²SCAN+rVV10": -0.85, "rev-vdW-DF2": -0.78, "optB88-vdW": -1.01, "HSE06-D3(BJ)": -0.92, "ωB97M-V": -0.89, "spread": "0.23 eV (27%)"}, "vibrations": "calculated", "desorption": {"log10_prefactor_per_second_at_250_C": 17.6, "log10_rate_constant_per_second": {"r²SCAN+rVV10": [8.8, 10.5, 11.7], "rev-vdW-DF2": [9.6, 11.2, 12.2], "optB88-vdW": [6.9, 8.9, 10.3], "HSE06-D3(BJ)": [8.0, 9.9, 11.1], "ωB97M-V": [8.3, 10.1, 11.3], "spread": [2.7, 2.3, 1.9]}}}, "fastest_reaction_by_r²SCAN+rVV10_at_250_C": {"equation": "O–H* + benzaldehyde → O–(benzaldehyde·H)*", "doubts": ["Some of these results are doubtful; see the notes after them."], "sort": "addition of the face's O–H across its C=O bond", "lengths_at_its_top_Å": {"O–H, parting": 1.76, "H–O, forming": 1.0, "C–O, forming": 2.19}, "bader_charge_of_the_gas's_atoms_at_its_end_e": 0.02, "barrier_eV": {"r²SCAN+rVV10": 1.57, "rev-vdW-DF2": 1.45, "optB88-vdW": 1.47, "HSE06-D3(BJ)": 1.65, "ωB97M-V": 1.74, "spread": "0.29 eV (18%)"}, "top_eV": {"r²SCAN+rVV10": 0.72, "rev-vdW-DF2": 0.67, "optB88-vdW": 0.46, "HSE06-D3(BJ)": 0.74, "ωB97M-V": 0.85, "spread": "0.39 eV (54%)"}, "reaction_energy_eV": {"r²SCAN+rVV10": -0.59, "rev-vdW-DF2": -0.49, "optB88-vdW": -0.65, "HSE06-D3(BJ)": -0.72, "ωB97M-V": -0.67, "spread": "0.23 eV (39%)"}, "vibrations": "calculated", "log10_prefactor_per_second_at_250_C": 12.2, "notes_on_the_results": {"doubts": ["By r²SCAN+rVV10 at 250 °C its product mostly falls back, so its rate rests on the assumed further step, and would be higher if that is quicker."]}}, "log10_rate_of_the_fastest_reaction_per_site_per_second": {"r²SCAN+rVV10": [-10.0, -9.0, -9.6], "rev-vdW-DF2": [-9.6, -9.9, -10.4], "optB88-vdW": [-7.4, -8.4, -9.2], "HSE06-D3(BJ)": [-10.2, -8.4, -8.6], "ωB97M-V": [-11.5, -9.4, -9.0], "spread": [4.1, 1.5, 1.8]}, "other_reactions": [{"equation": "benzaldehyde → C₇H₆O(CH₃)*, with what it took from the face in brackets", "r²SCAN+rVV10": {"reaction_energy_eV": -1.71}}], "notes_on_the_results": {"doubts": ["The search for poses also met a reacted state (benzaldehyde → C₇H₆O(CH₃)*, with what it took from the face in brackets) at about -1.9 eV in r²SCAN+rVV10, below the bound molecule and every product on the surface that is given. No path to it is given, so the molecule may be held more firmly than these values and rates suggest."]}}}, "inhibitor_layers": {"Ru(0001)": {"form": "a layer of C₇H₅O from benzaldehyde, held by C–Ru and O–Ru bonds (benzaldehyde → C₇H₅O* + ½ H₂)", "molecules_in_the_cell": 4, "molecules_per_nm2": 2.5, "height_Å": 3.6, "bonds_to_the_face": {"O–Ru": {"for_each_molecule": 1.2, "mean_Å": 2.16}, "C–Ru": {"for_each_molecule": 7.2, "mean_Å": 2.27}}, "share_of_the_face_hidden_from_above": 0.9, "widest_opening_from_above_Å": 1.6, "widest_opening_with_one_missing_Å": 3.3, "energy_of_adding_the_first_eV": {"r²SCAN+rVV10": -3.29, "rev-vdW-DF2": -2.87, "optB88-vdW": -2.58, "spread": "0.71 eV (22%)"}, "loss_by_H₂": {"equation": "C₇H₅O* + H₂ → benzaldehyde + H*", "doubts": ["Some of these results are doubtful; see the notes after them."], "note": "Its top isn't given, as no sound one was located.", "reaction_energy_with_the_by_product_in_the_gas_eV": {"r²SCAN+rVV10": 2.53, "rev-vdW-DF2": 2.18, "optB88-vdW": 1.95, "spread": "0.58 eV (23%)"}, "vibrations": "calculated", "log10_rate_per_molecule_per_second": {"r²SCAN+rVV10": [-20.8, -14.9, -10.9], "rev-vdW-DF2": [-16.7, -11.5, -8.1], "optB88-vdW": [-13.9, -9.3, -6.2], "spread": [6.9, 5.6, 4.7]}, "notes_on_the_results": {"doubts": ["This is of H₂'s binding. The face has rearranged under the bound molecule, in that 1 of its Ru–O bonds parted. The binding includes that, and no barrier to it was searched for.", "The layer is crowded, in that its weakest molecule gains 1.9 eV less than a lone one in r²SCAN+rVV10. Any one molecule's loss can relieve that, so a fast loss may only thin the layer."]}}}, "SiOCH": {"no_layer": "No layer was built, since by r²SCAN+rVV10 the whole molecule leaves within a second even at 100 °C, and no reaction that was found would leave a lasting product within an hour at 1 kPa and up to 400 °C."}}, "precursor_on_a_full_layer": {"Ru(0001)": {"cell": "1.57 nm², with 152 atoms in the slab and its layer, 2×2 k-points and a cutoff of 540 eV", "whole_molecule": {"held_by": "no bond or hydrogen bond, going by distances", "shortest_distances_Å": {"its H to an inhibitor's H": 2.21}, "height_of_its_Ru_above_the_undisturbed_layer's_highest_heavy_atom_Å": 0.3, "bader_charge_of_the_bound_molecule_e": -0.01, "binding_energy_eV": {"r²SCAN+rVV10": -0.76, "rev-vdW-DF2": -0.61, "optB88-vdW": -0.86, "spread": "0.25 eV (33%)"}, "vibrations": "estimated", "desorption": {"log10_prefactor_per_second_at_250_C": 17.6, "log10_rate_constant_per_second": {"r²SCAN+rVV10": [9.8, 11.3, 12.3], "rev-vdW-DF2": [11.6, 12.7, "at once"], "optB88-vdW": [8.7, 10.4, 11.5], "spread": [2.9, 2.3, null]}}}, "fastest_reaction_by_r²SCAN+rVV10_at_250_C": {"equation": "[C₇H₅O]* + Ru(tmm)(CO)₃ → [C₇H₅O]Ru(tmm)(CO)₂* + CO, where the inhibitor's group is in square brackets", "doubts": ["Some of these results are doubtful; see the notes after them."], "sort": "an attack at a lone pair of the inhibitor's O", "lengths_at_its_top_Å": {"Ru–C, parting": 2.87, "Ru–O, forming": 2.83}, "barrier_eV": {"r²SCAN+rVV10": 1.78, "rev-vdW-DF2": 1.78, "optB88-vdW": 1.7, "spread": "0.08 eV (4%)"}, "top_eV": {"r²SCAN+rVV10": 1.02, "rev-vdW-DF2": 1.16, "optB88-vdW": 0.84, "spread": "0.32 eV (31%)"}, "reaction_energy_with_the_by_product_in_the_gas_eV": {"r²SCAN+rVV10": 0.72, "rev-vdW-DF2": 0.86, "optB88-vdW": 0.6, "spread": "0.26 eV (36%)"}, "desorption_barrier_of_the_by_product_eV": {"r²SCAN+rVV10": 0.21, "rev-vdW-DF2": 0.18, "optB88-vdW": 0.25, "spread": "0.07 eV (33%)"}, "vibrations": "estimated", "log10_prefactor_per_second_at_250_C": 12.8, "notes_on_the_results": {"doubts": ["Its saddle wasn't followed down to the reactants and the products."]}}, "log10_rate_of_the_fastest_reaction_per_site_per_second": {"r²SCAN+rVV10": [-12.7, -10.4, -8.8], "rev-vdW-DF2": [-14.3, -11.8, -10.0], "optB88-vdW": [-10.6, -8.7, -7.4], "spread": [3.7, 3.1, 2.6]}, "other_reactions": [{"equation": "Ru(tmm)(CO)₃ → C₇H₅O₃Ru* + H*, by C–H scission", "doubts": ["Some of these results are doubtful; see the notes after them."], "r²SCAN+rVV10": {"top_eV": 1.35, "reaction_energy_eV": 0.66}, "notes_on_the_results": {"doubts": ["The search moved inhibitors by up to 1.6 Å across the face, and the energies include that. No barrier to those moves was calculated, so the layer may block more than this shows."]}}]}}, "precursor_on_a_layer_with_one_molecule_missing": {"Ru(0001)": {"cell": "1.57 nm², with 139 atoms in the slab and its layer, 2×2 k-points and a cutoff of 540 eV", "whole_molecule": {"held_by": "no bond or hydrogen bond, going by distances", "shortest_distances_Å": {"its H to the face's Ru": 2.73}, "height_of_its_Ru_above_the_undisturbed_layer's_highest_heavy_atom_Å": 2.8, "bader_charge_of_the_bound_molecule_e": -0.06, "binding_energy_eV": {"rev-vdW-DF2": -0.65, "optB88-vdW": -0.87}, "vibrations": "estimated", "desorption": {"log10_prefactor_per_second_at_250_C": 17.6, "log10_rate_constant_per_second": {"r²SCAN+rVV10": [9.2, 10.9, 11.9], "rev-vdW-DF2": [11.1, 12.4, "at once"], "optB88-vdW": [8.6, 10.3, 11.5], "spread": [2.5, 2.1, null]}}}, "fastest_reaction_by_r²SCAN+rVV10_at_250_C": {"equation": "Ru(tmm)(CO)₃ → C₇H₅O₃Ru* + H*, by C–H scission", "doubts": ["Some of these results are doubtful; see the notes after them."], "sort": "scission of one of its C–H bonds", "lengths_at_its_top_Å": {"C–H, parting": 1.51}, "barrier_eV": {"r²SCAN+rVV10": 0.48, "rev-vdW-DF2": 0.61, "optB88-vdW": 0.83, "spread": "0.35 eV (73%)"}, "top_eV": {"r²SCAN+rVV10": -0.33, "rev-vdW-DF2": -0.04, "optB88-vdW": -0.03, "spread": "0.30 eV (91%)"}, "reaction_energy_eV": {"rev-vdW-DF2": -0.42, "optB88-vdW": -0.41}, "vibrations": "estimated", "log10_prefactor_per_second_at_250_C": 11.9, "notes_on_the_results": {"doubts": ["By r²SCAN+rVV10 at 250 °C its H could return within a second, so its rate holds only if that H is carried off."]}}, "log10_rate_of_the_fastest_reaction_per_site_per_second": {"r²SCAN+rVV10": [3.8, 2.8, 2.1], "rev-vdW-DF2": [0.4, 0.0, -0.2], "optB88-vdW": [1.0, 0.5, -0.2], "spread": [3.4, 2.8, 2.3]}, "other_reactions": [{"equation": "[C₇H₅O]* + Ru(tmm)(CO)₃ → [C₇H₅O]Ru(tmm)(CO)₂* + CO, where the inhibitor's group is in square brackets", "r²SCAN+rVV10": {"top_eV": 0.93}}], "notes_on_the_results": {"doubts": ["The whole precursor binds more strongly once it has entered between the inhibitors, which is listed as a reaction."]}}}, "comparison": {"about": "These are calculated steps on ideal slabs, and no forecast of whether or where a film grows, even where the methods agree. A rule that we built on such steps called 22 of 50 published cases of selective deposition rightly (44%), where always saying “no selectivity” gets 25. What follows comes from the same states as the rates above. The precursor's uptake is how often an empty site gains it for at least a second. Where the bound molecule stays that long, every collision is assumed to count, less any that a calculated saddle before that state turns back. Otherwise it's the collisions times the chance of its likeliest reaction that leaves its central atom there. It has a range where a product can fall back or carry that atom off, or where the whole molecule, if it ignored its neighbours, would fill most sites but leaves within a second, as the further step that uses that state up takes a second or no time. Where r²SCAN+rVV10 has a by-product leave within that second, its calculated exit is the further step, and gives no range. By our own criterion the inhibitor stays where a lone molecule takes the layer's form within 100 s at 100 Pa, and then can't return to the gas within a second. A form that loses an H to a metal, or an acidic one to a bare metallic nitride's N or a metal's adsorbed O (whose hop to the metal is assumed), stays instead unless it's over 0.2 eV uphill in free energy, with that H adsorbed or gone as H₂ at 0.1 Pa, and always where we lack the H's energy. The layer is then taken to be complete, unless heat removes one of its molecules, or takes one over the top of a scission on a metal (other than a β hydrogen's), within a second, which may only thin it, and the precursor then has no rate. Nor has it where a form that wouldn't last crosses such a top, or loses one of two fragments other than H, sooner than it returns to the gas. Otherwise, where no form stays the surface is taken to be clean, though a few molecules may still break there, and where only another form does, whose layer wasn't calculated, the precursor has no rate. A layer is full by our own cut-off on what a further molecule gains, and a missing molecule's site is as it was before the inhibitor came. Further bonds, cross-links and reactions of a molecule's leftover ligands are left out, and only a few sorts of loss were searched. A form that has given off a by-product is assumed not to return, though on a hydroxylated oxide it might, by taking a neighbouring OH's proton.", "the_inhibitor's_fate": {"Ru(0001)": {"note": "These leave out its decomposition, which has no calculated rate.", "r²SCAN+rVV10": ["stays unless it decomposes", "stays unless it decomposes", "stays unless it decomposes"], "rev-vdW-DF2": ["stays unless it decomposes", "stays unless it decomposes", "stays unless it decomposes"], "optB88-vdW": ["stays unless it decomposes", "stays unless it decomposes", "stays unless it decomposes"]}, "SiOCH": {"r²SCAN+rVV10": ["reacts too slowly to stay", "reacts too slowly to stay", "reacts too slowly to stay"], "rev-vdW-DF2": ["reacts too slowly to stay", "reacts too slowly to stay", "reacts too slowly to stay"], "optB88-vdW": ["reacts too slowly to stay", "reacts too slowly to stay", "reacts too slowly to stay"], "HSE06-D3(BJ)": ["reacts too slowly to stay", "reacts too slowly to stay", "reacts too slowly to stay"], "ωB97M-V": ["reacts too slowly to stay", "reacts too slowly to stay", "reacts too slowly to stay"]}}, "log10_of_the_precursor's_uptake_on_Ru(0001)_over_that_on_SiOCH": {"without the inhibitor": {"r²SCAN+rVV10": [11.0, 10.3, "8.9 to 11.4"], "rev-vdW-DF2": [11.2, "9.9 to 11.8", "9.0 to 12.7"], "optB88-vdW": [8.2, "7.5 to 8.8", "7.0 to 10.2"], "spread": [3.0, 3.0, 2.5]}}, "at_250_C": {"the inhibitor": "By r²SCAN+rVV10, on Ru(0001) the inhibitor stays unless it decomposes, and on SiOCH it reacts too slowly to stay. On Ru(0001) no rate is given for the layer's loss by heat. On SiOCH the inhibitor might stay by a reaction that was only partly calculated. The film's own surface is like Ru(0001), so in this model further doses of the inhibitor would fare on the film as they do there.", "without the inhibitor": "By r²SCAN+rVV10, on Ru(0001) the precursor binds by 4.2 eV and stays, and is assumed to be taken up at every collision, which is an upper limit, as any barrier on its way in is left out. On Ru(0001) its bound state already has a bond far longer than in the gas, and so is partly reacted. On SiOCH the precursor is taken up by reacting (O–H* + Ru(tmm)(CO)₃ → O–Ru(CO)₃(tmm·H)*), at about 10^-6 s⁻¹. On SiOCH that reaction may have an easier way than the one that is given, so the rate may be too low. Its calculated uptake is at least tenfold faster on Ru(0001) by all 3 methods."}}, "run_times": {"about": "Measured hours of all the calculations that this pair draws on, most of which other records share. A card is a GPU.", "programs": ["dft", "dft", "PET-MAD-S 1.6.0", "simple-dftd3 1.7"], "r²SCAN+rVV10": {"core_hours": 1971.16, "card_hours": 0.06}, "rev-vdW-DF2": {"core_hours": 285.59}, "optB88-vdW": {"core_hours": 266.85}, "HSE06-D3(BJ)": {"core_hours": 1.94, "card_hours": 0.07}, "ωB97M-V": {"core_hours": 4.72, "card_hours": 0.16}, "searches, and other runs": {"core_hours": 519.77, "card_hours": 0.27}}}